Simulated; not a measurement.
{"reaction": "Y(iPr-amd)3 → Y(iPr-amd)2 + iPr-amd", "what": "Loss of iPr-amd from tris(N,N'-diisopropylacetamidinato)yttrium as a radical, in the gas", "ligands": {"iPr-amd": "N,N'-diisopropylacetamidinato"}, "about": "Each species is calculated as one uncharged molecule in vacuum, in its lowest form found, whatever its form in a real solid, liquid or vapour. Molecules are chosen to fill series, and some have never been made.", "series": ["Loss of iPr-amd from M(iPr-amd)3 as a radical, in the gas", "Loss of X from YX3 as a radical, in the gas"], "method": {"program": "The DFT code, in Gaussian basis sets, with all electrons and scalar relativity (X2C).", "structures": "Shapes, conformers and spins were searched with the learned potential OrbMol-v2. The lowest few of each spin were then relaxed in PBE0-D3(BJ), which also gave the harmonic vibrations. That used x2c-TZVPPall on C and H, and the energies' basis on other atoms.", "energies": "Single points on those structures, each with a search for lower electronic states, in x2c-TZVPPall (quadruple zeta from K on) with added diffuse functions, and with no counterpoise correction. Open shells are unrestricted, and so is a singlet where that lowers it. Each species has the spin that is lowest in ωB97M-V, which is the main method. ωB97M(2) is a double hybrid. Its second-order term can fail badly for a partly filled d shell, above all in the first row.", "thermal_terms": "An ideal gas at 1 bar, of rigid rotors with PBE0-D3(BJ)'s unscaled harmonic vibrations. The entropy of modes under about 100 cm⁻¹ is damped by Grimme's formula. Only one conformer counts, so entropies and free energies of floppy molecules are rough. All the methods share these terms, and the spin–orbit shift.", "charges_and_bond_orders": "Intrinsic charges and spin populations come from the DFT code's own form of intrinsic atomic orbitals, and bond orders are Wiberg–Mayer indices in similar orbitals.", "spin_orbit_coupling": "Its shift is that of self-consistent two-component PBE0, in a triple-zeta basis with spin–orbit core potentials on heavy atoms. A light degenerate radical has its first-order lowering instead, and a free F, Cl or Br atom has its hydride's shift plus that lowering (an atom's from the DFT code's built-in PBE atom)."}, "check_against_measurements": "This reaction counts as unchecked, as the check had too few cases like it. On 30 measured transition metals' bond enthalpies (nearly all to F, Cl or methyl, and none of them to Zr or Hf), ωB97M-V is off by a mean of 18 kJ/mol (4.8%), and passes the marks that were set beforehand.", "check_of_the_search": "Of 139 random reactions that were searched again, with 2.5 times the effort and other random starts, 0 of 263 species and 2 of 32 saddles came out over 4 kJ/mol lower. The largest fall in a barrier was 41 kJ/mol (13%). The reaction enthalpies moved by a mean of 0.1 kJ/mol (0.04%). That leaves out 1 whose repeat hadn't ended.", "doubts": ["Some of these results are doubtful; see the notes after them."], "products_less_reactants": {"enthalpy_at_298_K_kJ_per_mol": {"ωB97M-V": 517.9, "PBE0-D3(BJ)": 480.4, "r²SCAN-D4": 469.2, "ωB97M(2)": 506.0}, "agreement": "The 4 values agree on its sign. They span 49 kJ/mol, or 9% of ωB97M-V's.", "its_parts_kJ_per_mol": {"ωB97M-V electronic energy": 526.9, "spin–orbit shift": -0.1, "PBE0-D3(BJ) zero-point energy": -9.1, "heating to 298 K": 0.2}, "PBE0-D3(BJ)_entropy_at_298_K_J_per_mol_K": 234, "ωB97M-V_Gibbs_energy_at_1_bar_kJ_per_mol": {"298 K": 448, "500 K": 399, "700 K": 350}, "D3(BJ)_dispersion's_part_of_PBE0's_value_kJ_per_mol": 56.3}, "the_broken_bond_in_PBE0-D3(BJ)": {"ligand": "iPr-amd", "binds": "by 2 of its 2 possible donor atoms", "distances_Å": {"Y–N": [2.356, 2.369]}, "sum_of_those_bonds'_orders": 0.84, "ligand's_intrinsic_charge_e": -0.44, "ligand's_Bader_charge_e": -0.75, "electronic_energy_to_part_the_unrelaxed_fragments_kJ_per_mol": 529, "their_relaxation_afterwards_kJ_per_mol": {"the rest": -13, "the ligand": -27}}, "ceilings_on_the_rate": {"method": "A rough ceiling, as no path was searched: the equilibrium constant, times the rate at which the two products would rejoin if every collision of hard spheres 5 Å across did so, and at most kT/h. A barrier to rejoining, a change of spin or the need to line up makes the real rate lower, perhaps by powers of ten. It's the forward rate alone, in the high-pressure limit, so a small molecule at a reactor's pressure can be far slower, and a surface far faster. The rates aren't checked against measurements, and an error of 10 kJ/mol changes one 8-fold at 300 °C. The methods share their entropies, whose error can be tenfold too, and isn't in the spread.", "200 °C": {"log10_of_the_rate_per_s": {"ωB97M-V": -35.2, "PBE0-D3(BJ)": -31.0, "r²SCAN-D4": -29.8, "ωB97M(2)": -33.9}, "spread_across_methods_in_powers_of_ten": 5.4, "in_ωB97M-V": {"set_by": "the products' parting", "ΔH_kJ_per_mol": 516, "log10_of_the_prefactor_of_exp(−ΔH/RT)_per_s": 21.8}}, "300 °C": {"log10_of_the_rate_per_s": {"ωB97M-V": -25.2, "PBE0-D3(BJ)": -21.8, "r²SCAN-D4": -20.7, "ωB97M(2)": -24.1}, "spread_across_methods_in_powers_of_ten": 4.4, "in_ωB97M-V": {"set_by": "the products' parting", "ΔH_kJ_per_mol": 515, "log10_of_the_prefactor_of_exp(−ΔH/RT)_per_s": 21.7}}, "400 °C": {"log10_of_the_rate_per_s": {"ωB97M-V": -18.2, "PBE0-D3(BJ)": -15.3, "r²SCAN-D4": -14.4, "ωB97M(2)": -17.2}, "spread_across_methods_in_powers_of_ten": 3.8, "in_ωB97M-V": {"set_by": "the products' parting", "ΔH_kJ_per_mol": 513, "log10_of_the_prefactor_of_exp(−ΔH/RT)_per_s": 21.7}}}, "species": [{"species": "Y(iPr-amd)3", "name": "tris(N,N'-diisopropylacetamidinato)yttrium", "formula": "C24H51N6Y", "spin": "singlet", "starts_relaxed": {"by the learned potential": 56, "by DFT, until clearly higher": 2}, "in_PBE0-D3(BJ)": {"bonds_to_the_centre": [{"ligand": "iPr-amd", "count": 1, "binds": "by 2 of its 2 possible donor atoms", "distances_Å": {"Y–N": [2.356, 2.369]}, "sum_of_those_bonds'_orders": 0.84, "ligand's_intrinsic_charge_e": -0.44}, {"ligand": "iPr-amd", "count": 1, "binds": "by 2 of its 2 possible donor atoms", "distances_Å": {"Y–N": [2.356, 2.357]}, "sum_of_those_bonds'_orders": 0.85, "ligand's_intrinsic_charge_e": -0.43}, {"ligand": "iPr-amd", "count": 1, "binds": "by 2 of its 2 possible donor atoms", "distances_Å": {"Y–N": [2.342, 2.366]}, "sum_of_those_bonds'_orders": 0.86, "ligand's_intrinsic_charge_e": -0.43}], "angles_degrees": {"N–Y–N": [57, 98, 99, 100, 101, 106, 109, 112, 146, 154, 159]}, "centre's_charge_e": {"intrinsic": 1.29, "Bader": 2.23}, "dipole_moment_D": 0.78, "highest_filled_level_eV": -5.39, "orbital_gap_eV": 5.12, "zero_point_energy_kJ_per_mol": 1922.3, "entropy_at_298_K_J_per_mol_K": 986, "strongest_harmonic_infrared_bands_[cm⁻¹,km/mol]": [[1252, 277], [1458, 271], [1560, 456], [1571, 1099], [3124, 492]], "atoms_Å": "Y 0.000 0.000 0.000; C -3.492 0.744 -2.513; C -2.062 0.456 -2.954; C -1.325 1.750 -3.267; N -1.329 -0.268 -1.943; C -1.236 -1.592 -1.924; C -2.019 -2.490 -2.845; N -0.395 -2.085 -1.024; C -0.291 -3.500 -0.758; C 1.146 -3.832 -0.389; C -1.237 -3.909 0.366; H -4.032 -0.180 -2.298; H -4.041 1.295 -3.280; H -3.488 1.343 -1.599; H -2.103 -0.121 -3.886; H -1.247 2.367 -2.368; H -1.846 2.323 -4.037; H -0.312 1.538 -3.613; H -2.551 -3.247 -2.267; H -2.745 -1.941 -3.436; H -1.345 -3.017 -3.525; H -0.545 -4.083 -1.652; H 1.258 -4.894 -0.159; H 1.823 -3.580 -1.206; H 1.446 -3.258 0.491; H -1.163 -4.977 0.582; H -2.274 -3.682 0.110; H -0.990 -3.351 1.272; C 4.299 0.957 -1.296; C 2.933 0.742 -1.939; C 2.791 -0.694 -2.415; N 1.860 1.031 -1.016; C 1.388 2.254 -0.820; C 1.963 3.476 -1.483; N 0.328 2.333 -0.024; C -0.219 3.603 0.388; C 0.489 4.120 1.637; C -1.705 3.445 0.663; H 4.409 0.303 -0.429; H 5.106 0.734 -1.999; H 4.420 1.986 -0.952; H 2.865 1.385 -2.828; H 2.875 -1.382 -1.570; H 3.570 -0.948 -3.137; H 1.816 -0.855 -2.879; H 2.852 3.252 -2.064; H 1.219 3.920 -2.148; H 2.220 4.229 -0.738; H -0.108 4.356 -0.404; H 1.563 4.222 1.474; H 0.345 3.412 2.457; H 0.093 5.091 1.945; H -2.232 3.098 -0.228; H -1.857 2.710 1.458; H -2.150 4.390 0.980; C -3.003 -1.505 3.159; C -2.607 -0.198 2.481; C -3.561 0.093 1.334; N -1.263 -0.249 1.957; C -0.183 -0.280 2.735; C -0.237 -0.042 4.221; N 0.960 -0.498 2.104; C 2.236 -0.408 2.777; C 3.192 -1.414 2.156; C 2.809 1.002 2.684; H -4.023 -1.449 3.549; H -2.954 -2.323 2.438; H -2.337 -1.750 3.988; H -2.715 0.617 3.214; H -4.595 0.128 1.682; H -3.328 1.047 0.860; H -3.480 -0.688 0.574; H 0.474 0.734 4.506; H -1.228 0.260 4.548; H 0.041 -0.950 4.760; H 2.131 -0.667 3.838; H 3.304 -1.214 1.088; H 2.814 -2.431 2.271; H 4.179 -1.357 2.619; H 2.923 1.284 1.635; H 3.785 1.066 3.171; H 2.144 1.731 3.151"}}, {"species": "Y(iPr-amd)2", "name": "bis(N,N'-diisopropylacetamidinato)yttrium", "formula": "C16H34N4Y", "spin": "doublet", "⟨S²⟩_in_ωB97M-V": 0.751, "starts_relaxed": {"by the learned potential": 56, "by DFT, until clearly higher": 3}, "in_PBE0-D3(BJ)": {"bonds_to_the_centre": [{"ligand": "iPr-amd", "count": 2, "binds": "by 2 of its 2 possible donor atoms", "distances_Å": {"Y–N": [2.3, 2.34]}, "sum_of_those_bonds'_orders": 0.95, "ligand's_intrinsic_charge_e": -0.41}], "angles_degrees": {"N–Y–N": [58, 111, 129, 156]}, "centre's_charge_e": {"intrinsic": 0.81, "Bader": 1.54}, "centre's_intrinsic_spin_population": 0.95, "dipole_moment_D": 3.68, "highest_filled_level_eV": -2.72, "orbital_gap_eV": 2.19, "zero_point_energy_kJ_per_mol": 1280.5, "entropy_at_298_K_J_per_mol_K": 753, "strongest_harmonic_infrared_bands_[cm⁻¹,km/mol]": [[1254, 148], [1508, 199], [1560, 804], [3120, 340], [3129, 184]], "atoms_Å": "Y 0.000 0.000 0.000; C 0.134 -0.086 -3.900; C 0.411 -1.449 -3.288; C 1.849 -1.882 -3.552; N 0.124 -1.400 -1.871; C -0.271 -2.460 -1.181; C -0.385 -3.840 -1.769; N -0.567 -2.227 0.096; C -0.871 -3.292 1.024; C 0.391 -3.762 1.741; C -1.911 -2.812 2.022; H -0.899 0.214 -3.722; H 0.781 0.675 -3.456; H 0.318 -0.096 -4.976; H -0.259 -2.162 -3.786; H 2.049 -2.870 -3.134; H 2.543 -1.179 -3.087; H 2.061 -1.913 -4.623; H -1.416 -4.193 -1.706; H 0.233 -4.540 -1.204; H -0.073 -3.872 -2.808; H -1.300 -4.150 0.492; H 0.170 -4.563 2.450; H 0.837 -2.929 2.290; H 1.135 -4.127 1.031; H -2.176 -3.604 2.725; H -2.816 -2.481 1.510; H -1.521 -1.969 2.597; C 0.565 -0.160 4.386; C 0.136 0.987 3.477; C -1.377 1.136 3.471; N 0.597 0.790 2.121; C 1.799 1.167 1.708; C 2.840 1.763 2.617; N 2.038 0.982 0.412; C 3.342 1.202 -0.170; C 4.159 -0.087 -0.170; C 3.182 1.737 -1.583; H 1.652 -0.261 4.412; H 0.210 -0.008 5.407; H 0.154 -1.103 4.018; H 0.545 1.920 3.885; H -1.680 1.967 2.832; H -1.853 0.231 3.086; H -1.756 1.312 4.480; H 2.507 1.813 3.648; H 3.754 1.168 2.581; H 3.096 2.771 2.286; H 3.894 1.955 0.404; H 5.145 0.067 -0.614; H 4.295 -0.467 0.845; H 3.638 -0.856 -0.744; H 2.602 2.661 -1.584; H 2.656 1.009 -2.205; H 4.153 1.932 -2.043"}}, {"species": "iPr-amd", "name": "the neutral radical of the N,N'-diisopropylacetamidinato ligand", "formula": "C8H17N2", "smiles": "CC([N]C(C)C)=NC(C)C", "spin": "doublet", "⟨S²⟩_in_ωB97M-V": 0.785}], "notes_on_the_results": {"doubts": ["Without the double hybrid the functionals' values of the reaction energy still span 49 kJ/mol, and no CCSD(T) decides between them."]}, "run_times": ["search over shapes, conformers and spins, with the learned potential OrbMol-v2, 3 runs (27 to 82 atoms): 97 to 3,859 s each on 4 vCPUs (AMD EPYC).", "PBE0-D3(BJ) relaxations and vibrations, in the DFT code (82 atoms): 138 s on one H200.", "single points in four functionals, with PBE0's charges and bond orders, in the DFT code (82 atoms): 77 s on one H200.", "PBE0-D3(BJ) relaxations and vibrations, in the DFT code (55 atoms): 4,932 s on 32 vCPUs (Intel Xeon).", "single points in four functionals, with PBE0's charges and bond orders, in the DFT code (55 atoms): 1,672 s on 32 vCPUs (Intel Xeon).", "PBE0-D3(BJ) relaxations and vibrations, in the DFT code (27 atoms): 157 s on 8 vCPUs (AMD EPYC).", "single points in four functionals, with PBE0's charges and bond orders, in the DFT code (27 atoms): 99 s on 8 vCPUs (AMD EPYC).", "PBE0 single points without and with spin–orbit coupling, in the DFT code (82 atoms): 70 s on 32 vCPUs (AMD EPYC).", "PBE0 single points without and with spin–orbit coupling, in the DFT code (55 atoms): 1,058 s on 16 vCPUs (AMD EPYC).", "PBE0 single points without and with spin–orbit coupling, in the DFT code (27 atoms): 185 s on 8 vCPUs (AMD EPYC).", "PBE0-D3(BJ) single points of the two unrelaxed fragments, in the DFT code (55 atoms): 29 s on 32 vCPUs (AMD EPYC)."]}